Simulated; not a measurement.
{"formula": "Pd12In3Ga", "space_group": "P4/mmm", "property": "relaxed structure and formation energy", "method": {"name": "r²SCAN", "program": "dft", "known_error": "On alloys and other crystals with few anions or none in our tests, it missed measured formation enthalpies by 0.05 eV per atom and volumes by 1.5% on average. Its competing phases and elements may have used any of our builds. Put on one zero, their energies agreed within 0.13 meV per atom in nine of ten, but about one magnetic run in fifty ended in another state."}, "notes": ["A learned potential took the relaxation's first steps, and DFT finished it. No distortion of lower symmetry was looked for, except any that an order of spins or orbitals brings, so the crystal may be unstable against one.", "The hull is built from a list of measured and predicted phases of these elements, in the same method. Most of those were relaxed by a learned potential and then loosely by DFT, which in a few left the potential's cell as it was.", "In our tests the cohesive energies of 22 transition metals missed by 0.4 eV per atom on average, and a compound carries its elements' errors in proportion.", "The states at the Fermi level are averaged over about 0.1 eV.", "A label such as Pd1 counts that element's sites, in the structure's order.", "The formation energy is relative to fcc Pd (ferromagnetic in r²SCAN, unlike the real metal; the moments lower that metal by about 10 meV per Pd atom), tetragonal In and α-Ga.", "Our list of phases has no other structure of this formula, so none was compared."], "values": {"formation_energy_eV_per_atom": -0.465, "energy_above_hull_meV_per_atom": 39, "cohesive_energy_eV_per_atom": 4.17, "band_gap_eV": 0.0, "states_at_fermi_level_per_eV_per_atom": 0.73, "unenhanced_sommerfeld_coefficient_mJ_per_K2_per_mol_of_atoms": 1.72, "density_g_per_cm3": 11.21, "volume_Å3_per_atom": 15.66, "magnetic_order": "none", "dimensions_of_bonding": 3, "is_polar": false, "nearest_neighbours_Å": {"Pd–Ga": 2.71, "Pd–Pd": 2.71, "Pd–In": 2.82}, "neighbours": {"Pd1, Pd3 and Pd4": "4 In at 2.82 to 2.83 Å and 8 Pd at 2.82 to 2.83 Å [cuboctahedron]", "Pd2": "8 Pd at 2.71 Å and 4 Ga at 2.82 Å [cuboctahedron]", "Pd5": "8 Pd (2 at 2.71, 4 at 2.82 and 2 at 2.83 Å), 2 Ga at 2.71 Å and 2 In at 2.84 Å [cuboctahedron]", "In1 and In2": "12 Pd at 2.82 to 2.84 Å [cuboctahedron]", "Ga": "12 Pd (8 at 2.71 and 4 at 2.82 Å) [cuboctahedron]"}, "shortest_distances_of_other_pairs_Å": {"In–Ga": 3.86, "In–In": 3.99, "Ga–Ga": 3.99}, "lowest_mixture_of_other_formulas": [{"formula": "Pd3In", "space_group": "I4/mmm", "share_of_atoms": 0.65, "formation_energy_eV_per_atom": -0.503, "structure_is_from": "the Materials Project"}, {"formula": "Pd13Ga5", "space_group": "C2/m", "share_of_atoms": 0.225, "formation_energy_eV_per_atom": -0.558, "structure_is_from": "the Materials Project"}, {"formula": "Pd4In", "space_group": "I4/m", "share_of_atoms": 0.125, "formation_energy_eV_per_atom": -0.414, "structure_is_from": "our own calculations"}], "energy_above_that_mixture_meV_per_atom": 39}, "structure": {"cell": {"a": 3.99, "c": 15.735}, "sites": [["Pd", "1a", 0, 0, 0], ["Pd", "1b", 0, 0, 0.5], ["Pd", "2g", 0, 0, 0.2553], ["Pd", "4i", 0, 0.5, 0.1276], ["Pd", "4i", 0, 0.5, 0.383], ["In", "1c", 0.5, 0.5, 0], ["In", "2h", 0.5, 0.5, 0.2549], ["Ga", "1d", 0.5, 0.5, 0.5]], "relaxed_in": "r²SCAN", "before_relaxation": {"source": "a calculated one from the Alexandria database", "space_group": "P4/mmm", "cell": {"a": 4.028, "c": 15.879}, "sites": [["Pd", "1a", 0, 0, 0], ["Pd", "1b", 0, 0, 0.5], ["Pd", "2g", 0, 0, 0.2551], ["Pd", "4i", 0, 0.5, 0.1275], ["Pd", "4i", 0, 0.5, 0.3827], ["In", "1c", 0.5, 0.5, 0], ["In", "2h", 0.5, 0.5, 0.2546], ["Ga", "1d", 0.5, 0.5, 0.5]]}}, "notes_on_the_results": {"notes": ["No lower state came from starting with parallel or opposed spins."]}, "run_times": {"relaxation_and_ground_state": ["The learned potential PET-MAD, first guess at the structure, which DFT may not use (16 atoms): 16 s on 4 vCPUs (AMD EPYC).", "r²SCAN single point, 2 runs (16 atoms): 19 s (32 k-points, spin-polarised) and 19 s (243 k-points, light settings) on 4 vCPUs (Intel Xeon).", "r²SCAN single point, 11 runs (16 atoms): from 8 s to 20 s (both of those: 243 k-points, spin-polarised, light settings) on 16 vCPUs (AMD EPYC), summing to 2.2 min.", "r²SCAN relaxation (16 atoms, 196 k-points, 5 steps): 10 s on 16 vCPUs (AMD EPYC).", "r²SCAN single point with band energies (16 atoms, 196 k-points, bands at 111 k-points): 19 s on 16 vCPUs (Intel Xeon).", "Together these used 47 vCPU-minutes."]}}